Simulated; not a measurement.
{"fragment": "CCCHCC", "formula": "C5H", "covered_by": "Al*, 13 in the cell, or 14.3 a nm²", "face": "CoAl(110)", "about": "Part of a network of reactions for the thermal atomic layer deposition of CoAl on itself. The slab was cut from the crystal at rev-vdW-DF2's lattice (a = 2.839 Å), and is 6.2 Å thick, with its lowest 50% of atoms held and Al and Co outermost. It's the face that NiAl and RhAl have lowest in rev-vdW-DF2, and its surface energy is 5% above that of CoAl's own lowest, (210), at the middle of the film's range of chemical potentials. In rev-vdW-DF2's tests of this slab with Cl, CO and an adatom, a finer k-mesh than the energies' moved an energy of adsorption by up to 0.02 eV (0.8%), a wider cell (where the site was the same) by 0.006 eV (0.3%), and more held layers by 0.04 eV (1.9%), where the percentages are of those energies' mean size. The clean slab has no moment in rev-vdW-DF2, but r²SCAN+rVV10 has a magnetic state that is 41 meV an atom lower, which isn't used.", "method": "Plane-wave PAW DFT in our DFT code. rev-vdW-DF2 made the structures and vibrations, from starts that learned potentials proposed, and r²SCAN+rVV10, optB88-vdW and RPBE are single points on those structures. optB88-vdW is close kin to rev-vdW-DF2, so their agreement shows little. RPBE has no dispersion, so it binds large fragments too weakly, to the slab and to each other. A star marks what is adsorbed. Energies are electronic, with no zero-point energy unless they say so. PET-MAD ran with D3 dispersion. The slab is Al32Co32, with its lowest 32 atoms held, in a cell of 0.91 nm² by 25 Å, with a dipole correction. Its k-mesh is 2×2 shifted for structures and 3×3 shifted for energies, which are extrapolated from a Gaussian smearing of 0.2 eV. Each energy had a search for lower electronic states. rev-vdW-DF2's also tested for a magnet, and the other methods have spin only where it found one. In a bond or a structure the slab's atoms are marked (s) and the layer's (l), and z is from the slab's highest atom under the layer alone. Atoms count as bonded within 1.22 times the sum of their covalent radii plus 0.1 Å, and hollows of different stacking aren't told apart. Wavenumbers are with the slab held still, so by the reduced mass the stretch of a bond to one of its atoms is too low, by up to about half where that atom is much the lighter. The layer is held still too, so the stretch of a heavy atom's bond to one of its light atoms can be several times too low. The layer serves as the surface. Its atoms stay near their places in the lowest arrangement found in which all touch the slab, and none of the slab's moves by over about 1.8 Å. Each energy is taken against that layer alone. Whatever the equation names is added to the whole layer. Whether such a layer would form, or last at a process's temperature, isn't tested here.", "the_layer_alone_in_rev-vdW-DF2": {"copies_by_their_bonds": {"Al to 2 Al and 2 Co": 8, "Al to 2 Al": 3, "no bond to the slab": 2}, "contacts_of_bonding_length_between_copies": {"Al–Al": 30}}, "known_errors": ["Against 9 binding energies of H, O and small molecules on Ru, Rh and Ir, derived from measurements, the mean absolute error was 0.33 eV (29% of the mean size) in rev-vdW-DF2, 0.49 (43%) in r²SCAN+rVV10, 0.33 (29%) in optB88-vdW and 0.29 (25%) in RPBE. In rev-vdW-DF2, all of them were too strong. RPBE's error is mostly that of NH₃ and two alkanes, which it binds too weakly or not at all. In rev-vdW-DF2, 7 differences between them of over 0.2 eV (0.61 on average) were 25% off, and 100% had the right sign. So rev-vdW-DF2 missed our pass mark (0.2 eV and 25%, with differences under 50% off and 85% right in sign). Trends between faces are barely tested. No measured case had a halogen, a precursor or a large ligand, or was on Mo or a compound.", "That check is of clean faces. Among spectators only two values were checked, water's binding among O on Ru and CO's barrier to burning among O on Rh (with 0.44 of a layer, against the measured 0.5), and the mean absolute error was 0.18 eV (20% of the mean size) in rev-vdW-DF2, 0.33 (37%) in r²SCAN+rVV10, 0.18 (21%) in optB88-vdW and 0.27 (30%) in RPBE. These are too few for a pass.", "A lower arrangement may exist. A fragment that is no step's reactant has seldom had such a start.", "Of 161 random states and tops on covered faces, a search twice as long from another seed found one lower by over 0.1 eV for 29 (18%), by 1.12 eV at most, and only a higher one for 25. It found one for 1 of the 2 that had none.", "In 14 random cases with no spin in the narrower cells, VASP's r²SCAN+rVV10 gave the saddles' heights over their two ends within 0.008 eV of this program's on average (1.0% of their mean size), and 0.04 eV at worst."], "search": "The learned potential PET-MAD relaxed 112 starts, and then 96 changes to the lowest. Another learned potential relaxed the lowest again, with more starts. DFT relaxed 5 of the proposed structures.", "reaction": "5 CH4(g) → CCCHCC* + 9.5 H2(g)", "its_energy_eV": {"covered": {"rev-vdW-DF2": 7.99, "r²SCAN+rVV10": 8.98, "optB88-vdW": 7.65, "RPBE": 9.07, "range": "1.42 eV, 17% of their mean size (1.33 eV without RPBE)", "signs": "agree"}, "clean": {"rev-vdW-DF2": 6.93, "r²SCAN+rVV10": 7.49, "optB88-vdW": 7.05, "RPBE": 8.46}}, "rise_from_the_clean_face_eV": {"rev-vdW-DF2": 1.06, "r²SCAN+rVV10": 1.5, "optB88-vdW": 0.61, "RPBE": 0.61, "range": "0.89 eV, 94% of their mean size (0.89 eV without RPBE)", "signs": "agree"}, "in_rev-vdW-DF2": {"bonded": "C to 4 Al; C to 1 Al (×2); C to 2 Al", "bonded_on_the_clean_face": "C to 2 Al and 2 Co; C to 1 Al and 1 Co (×2); C to 1 Al and 2 Co", "bonds_to_the_slab_Å": {"C1–Al(l)": [2.0, 2.05, 2.07, 2.33], "C2–Al(l)": [1.96], "C5–Al(l)": [2.52], "C6–Al(l)": [1.97, 2.2]}, "own_bonds_Å": {"C1–C2": 1.45, "C2–C3": 1.38, "C3–H4": 1.09, "C3–C5": 1.39, "C5–C6": 1.26}, "bader_charge_e": -3.81, "bader_charges_e": {"C1": -2.05, "C2": -0.6, "C3": 0.04, "H4": 0.06, "C5": -0.4, "C6": -0.87}, "work_function_eV": {"the_layer_alone": 4.09, "with_it": 4.36}, "structure_Å": "C1 0.00 0.00 3.37; C2 0.69 -0.25 4.62; C3 0.55 0.52 5.76; H4 1.04 0.29 6.71; C5 -0.11 1.73 5.53; C6 -0.55 2.74 4.91; Al(l) 1.92 -1.31 3.53; Al(l) -1.53 1.39 3.47; Al(l) 0.83 1.14 1.89; Al(l) -0.53 -1.25 1.91; Al(l) -0.04 3.77 3.31"}, "notes_on_the_results": {"doubts": ["CCCHCC* moves an atom of the slab or the layer by 0.95 Å, so it doesn't simply lie on the face as that was cut."]}, "run_times": ["a search for a fragment's layers with the learned potential PET-MAD (84 atoms): 1,540 s on 16 vCPUs (AMD EPYC).", "anneals by molecular dynamics, and relaxations with a learned potential, and not DFT (77 atoms): 107 s on one shared H100.", "relaxations with a learned potential, and not DFT, 2 runs (77 to 83 atoms): 1 to 27 s each on one shared H100.", "rev-vdW-DF2 relaxation of a slab in our DFT code, 10 runs (77 to 83 atoms): 40 to 174 s each on 16 vCPUs (AMD EPYC, Intel Xeon).", "rev-vdW-DF2 single point on a slab in our DFT code, with a search for lower electronic states, 5 runs (77 to 83 atoms): 25 to 691 s each on 16 vCPUs (AMD EPYC).", "a search for a fragment's poses with the learned potential PET-MAD (83 atoms): 680 s on 16 vCPUs (AMD EPYC).", "r²SCAN+rVV10 single point on a slab in our DFT code, with a search for lower electronic states, 2 runs (77 to 83 atoms): 115 to 190 s each on 16 vCPUs (AMD EPYC).", "optB88-vdW single point on a slab in our DFT code, with a search for lower electronic states, 2 runs (77 to 83 atoms): 29 to 146 s each on 16 vCPUs (AMD EPYC, Intel Xeon).", "RPBE single point on a slab in our DFT code, with a search for lower electronic states, 2 runs (77 to 83 atoms): 29 to 88 s each on 16 vCPUs (AMD EPYC, Intel Xeon).", "rev-vdW-DF2 force constants of an adsorbate by finite differences in our DFT code (83 atoms): 479 s on 16 vCPUs (AMD EPYC)."]}